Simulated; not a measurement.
{"formula": "Mg2Si2As3P", "space_group": "C2", "property": "a calculation that gave no result", "of": {"calculation": "a switching path"}, "method": {"name": "a switching path, for the crystal as relaxed in r²SCAN", "program": "The DFT code for the ground state"}, "notes": ["The remaining notes are on the crystal's structure and ground state.", "The gap in r²SCAN is typically 20 to 30% too narrow, by our tests."], "structure": {"cell": {"a": 12.021, "b": 5.885, "c": 5.848, "beta": 118.53}, "sites": [["Mg", "4c", 0.1212, 0, 0.8647], ["Si", "4c", 0.123, 0.4879, 0.3784], ["As", "2a", 0, 0.7034, 0], ["As", "4c", 0.2501, 0.7409, 0.7149], ["P", "2b", 0, 0.2853, 0.5]], "relaxed_in": "r²SCAN", "starting_structure": "a calculated one from the Open Quantum Materials Database"}, "ground_state": {"method": "r²SCAN", "program": "dft", "energy_above_hull_meV_per_atom": 2, "magnetic_order": "none"}, "notes_on_the_results": {"notes": ["The polarisation would be the change from a reference, a non-polar structure halfway to the reversed crystal, and each one that DFT was given couldn't be relaxed, or changed too far as it relaxed. The search found only far references, which take a large shear, or a shift of over 1.2 Å for some atom or 0.56 Å as a root mean square. A real crystal may well not switch by so long a route. Of six far references that were found, DFT was given only the two that a learned potential, PET-OMat, chose after relaxing each itself. No value here is the potential's."]}, "run_times": {"this_calculation": ["The learned potential PET-OMat, screening of polarisation-switching paths (8 atoms, 6 paths): 23 s on 4 vCPUs (AMD EPYC).", "r²SCAN relaxation, 2 runs (8 atoms): 33 s (60 k-points, 18 steps) and 58 s (48 k-points, 30 steps) on 4 vCPUs (AMD EPYC).", "r²SCAN relaxation, 2 runs (8 atoms): 20 s (270 k-points, 8 steps) and 26 s (243 k-points, 13 steps) on 16 vCPUs (AMD EPYC).", "r²SCAN single point (8 atoms, 576 k-points): 11 s on 16 vCPUs (AMD EPYC).", "r²SCAN single point (8 atoms, 600 k-points): 21 s on 4 vCPUs (AMD EPYC).", "Together these used 24 vCPU-minutes."]}}